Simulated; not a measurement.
{"formula": "Ca2PdZn3Al4", "space_group": "P-4m2", "property": "Bader charges", "method": {"name": "r²SCAN, with Bader's analysis of the density", "program": "our DFT code", "known_error": "In our tests on over 100 crystals, our DFT code's and VASP's mean charges of an element differed by 0.01 e in the median, and by about 0.3 e at most, in perchlorates, where our DFT code's match a calculation with all the electrons."}, "notes": ["Sites are numbered by element in the order of the structure's list, and are given only where an element's atoms differ by 0.05 e or more.", "A Bader charge is not an oxidation state: in a salt it's usually smaller, and in an alloy it also counts how the atoms share the space.", "Our own script averages the atoms' charges, and gives any maximum of the density on a bond between two like atoms of a non-metal or metalloid to those atoms.", "Electrons between the atoms, as in an electride, count as an atom's unless the density has a maximum there."], "values": {"mean_charges_e": {"Ca": 1.38, "Pd": -1.9, "Zn": -1.42, "Al": 0.85}, "charges_of_unlike_sites_e": {"Zn1": -0.85, "Zn2": -1.7, "Al1": 0.67, "Al2": 0.67, "Al3": 1.02}, "mean_basin_volumes_Å3": {"Ca": 14.3, "Pd": 28.2, "Zn": 25.3, "Al": 14.5}}, "structure": {"cell": {"a": 4.174, "c": 10.95}, "sites": [["Ca", "2g", 0, 0.5, 0.2477], ["Pd", "1a", 0, 0, 0], ["Zn", "1b", 0.5, 0.5, 0], ["Zn", "2g", 0, 0.5, 0.6409], ["Al", "1c", 0.5, 0.5, 0.5], ["Al", "1d", 0, 0, 0.5], ["Al", "2g", 0, 0.5, 0.8716]], "relaxed_in": "r²SCAN", "starting_structure": "a calculated one from the Alexandria database"}, "ground_state": {"method": "r²SCAN", "program": "our DFT code", "energy_above_hull_meV_per_atom": 71, "magnetic_order": "none"}, "run_times": {"this_property": ["Our DFT code, r²SCAN single point with Bader charges (10 atoms, 432 k-points): 37 s on 4 vCPUs (AMD EPYC)."]}}